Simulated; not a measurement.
{"formula": "La2Zr2O7", "space_group": "Fd-3m", "property": "point defect", "of": {"defect": "interstitial La"}, "method": {"name": "r²SCAN supercell at one k-point, searched from several starting structures in PBEsol, corrected for its size, and set against HSE06's band edges", "program": "VASP 6.6.1, with our DFT code for the band edges and the permittivity, and pydefect 0.10.1 for the correction", "known_error": "This sort of defect wasn't checked systematically, but donors' levels deeper than 0.1 eV were 0.4 eV from measured ones on average, and anion vacancies' 0.6 eV; formation energies were 0.5 eV off for Schottky and Frenkel pairs, nearly all in halides, and a like calculation of neutral oxygen vacancies was 0.8 eV off."}, "notes": ["Where La has a partly filled d or f shell, its levels are less sure, since r²SCAN misplaces such a shell.", "Each charge's spin was chosen in PBEsol, at a k-point that splits degenerate levels, so a higher one may be the true one. Only its likeliest places were calculated, so a lower one may have been missed. Only the nearest neighbours are listed, so longer bonds may be left out. HSE06 often makes so wide a gap too narrow, by a few tenths of an eV or, in the widest, by over 2 eV, so levels may lie further from one edge or both than is given, and one just inside the true gap may be missed. The edges' error also passes into the formation energies of charged states, and of those with a shallow or localised carrier.", "The remaining notes are on the crystal's structure and ground state.", "The gap in r²SCAN is typically 20 to 30% too narrow, by our tests."], "caution": "Some of these results are doubtful; see the notes after them.", "structure": {"origin_choice": 2, "cell": {"a": 10.814}, "sites": [["La", "16c", 0, 0, 0], ["Zr", "16d", 0.5, 0.5, 0.5], ["O", "8a", 0.125, 0.125, 0.125], ["O", "48f", 0.4184, 0.125, 0.125]], "relaxed_in": "r²SCAN", "starting_structure": "a measured one from the Crystallography Open Database"}, "values": {"host_band_gap_eV": 5.6, "stable_charges": [3, 1], "further_charges_may_be_stable": true, "transition_levels": [{"charges": "+3/+1", "above_valence_band_eV": 4.32, "below_conduction_band_eV": 1.29}], "formation_energy_with_fermi_level_at_valence_band_top_eV": {"+3": -8.2, "+2": -3.59, "+1": 0.44}, "formation_energy_with_fermi_level_in_mid_gap_eV": 0.21, "growth_for_these_energies": {"favours_the_defect": "most", "chemical_potentials_from_elements_at_0_K_eV": {"La": -0.5}, "in_equilibrium_with": ["solid La₂O₃ from the Materials Project", "solid Zr₃O from the Materials Project"]}, "opposite_growth": {"chemical_potentials_from_elements_at_0_K_eV": {"La": -8.03}, "in_equilibrium_with": ["O₂ gas at 1000 K and 1 bar", "solid ZrO₂ from the Materials Project"], "adds_to_formation_energy_eV": 7.52}, "capture_of_a_carrier": {"charge_before": 1, "captures": "hole", "zero_phonon_line_eV": 4.03, "relaxation_energy_eV": 0.85, "mean_phonon_energy_meV": 62, "huang_rhys_factor": null, "classical_barrier_to_nonradiative_capture_eV": 2.99, "emission_peak_if_radiative_eV": 3.18, "emission_width_at_300_K_eV": 0.59}}, "ground_state": {"method": "r²SCAN", "program": "our DFT code", "energy_above_hull_meV_per_atom": 0, "magnetic_order": "none"}, "notes_on_the_results": {"notes": ["Charges from +3 to −3 were calculated, in a supercell of 88 atoms whose images lie 10.8 Å apart. There, at one mean-value k-point, away from Γ, VASP relaxed 20 defect structures with PBEsol, and then, with r²SCAN, the best at each charge that the defect held. A relaxation stops, often at its first step in the second functional, once it is predicted to gain under 4 meV more in the first or 8 meV in the second, and that gain is counted. One that runs out of steps may have up to 50 meV left. The size correction (after Kumagai and Oba) uses a static permittivity of 30.", "Aligned by the mean electrostatic potential, HSE06's valence-band top lies 0.73 eV below r²SCAN's, and its conduction-band bottom 0.32 eV above r²SCAN's, whose gap is 4.55 eV with the supercell's settings. Unless it is said below, a deep level stays put while those edges move, so its depth changes by that edge's shift.", "The level (+3/+1) takes more than one electron at once (negative U), and there the charge +2 lies 0.29 eV higher.", "At a charge of +3, it has 7 O at 2.31 to 2.51 Å. At a charge of +1, it has 7 O at 2.28 to 2.52 Å. At a charge of −1, it has 7 O at 2.25 to 2.52 Å. At a charge of −3, it has 6 O at 2.29 to 2.47 Å.", "From its element at 0 K, whatever else that would form, it costs 0.50 eV less.", "At a charge of +1 the defect can capture a hole from the valence-band top, which frees 4.03 eV. The atoms then move, by 4.9 amu^½ Å in mass-weighted distance, and give 0.85 eV to phonons, so the emission peaks at 3.18 eV. Of that relaxation, 0.28 eV is the correction for the cell's size, mostly for the ions' polarisation beyond it. The motion and its forces are only those within the cell. By the forces that set off that motion, the phonons' mean energy is 62 meV, and so the Huang–Rhys factor is 14. That makes the band 0.54 eV wide at half its height in the cold, and 0.59 eV at 300 K. The two states' parabolas cross 3.0 eV up, which is the classical barrier to capture without light. Any error in HSE06's gap passes into these energies. This capture is at the level (+2/+1), 4.03 eV above the valence-band top and 1.58 eV below the conduction-band bottom. That isn't among the levels above, since the state at a charge of +2 misses being stable by 0.29 eV where it comes nearest. In that state, with one unpaired electron and 49% of the atoms' spin on one La and one Zr, it has 7 O at 2.34 to 2.59 Å. Stiff modes rule the phonons' mean energy, and far softer ones the atoms' motion, so that Huang–Rhys factor can't be trusted. The hole is taken from its band's edge, though by this method it first traps itself in this crystal, by 0.59 eV, which would lower the zero-phonon line by as much. In our tests in GaN, this method's emission peaks were 0.15 to 0.9 eV too low.", "At a charge of −1, but for the move of the conduction-band bottom to HSE06's, electrons are bound hardly more deeply than in the perfect crystal, if at all, and may lie on the host. So that charge isn't counted. Whether a charge more negative than +1 is stable isn't known, since that turns on an energy that this method can't give.", "These numbers aren't settled, and are only for information. With the Fermi level at the valence-band top, the formation energy came out at 5.17 eV at a charge of 0, 9.48 eV at −1, 14.31 eV at −2 and 18.62 eV at −3. Counted from the valence-band top, the runs put the level (+1/−1) at 4.52 eV and the level (−1/−3) at 4.57 eV.", "O₂ is taken as no richer than at 1000 K and 1 bar, and all else is at 0 K. With the Fermi level less than 2.73 eV above the valence-band top its energy is below zero, so it would form until it had pushed the Fermi level back.", "The remaining notes are on the crystal's structure and ground state.", "Learned potentials relaxed some other structures of this formula and put them higher, and DFT didn't calculate them, so one may still be lower."]}, "run_times": {"this_property": ["Our DFT code, r²SCAN single point (22 atoms, 3×3×3 k-mesh): 5 s on 4 vCPUs (AMD EPYC).", "Our DFT code, HSE06 single point (22 atoms, 16 k-points): 23 s on 16 vCPUs (AMD EPYC).", "Our DFT code, r²SCAN single point with band energies (22 atoms, 4×4×4 k-mesh, bands at 4 k-points): 12 s on 4 vCPUs (AMD EPYC).", "Our DFT code, r²SCAN DFPT Γ-point phonons, permittivity and Born charges with their ground state (22 atoms, 3×3×3 k-mesh, further k-points of its own for the field's response): 35 s on 16 vCPUs (AMD EPYC).", "pydefect, finite-size charge corrections, 25 runs: 2 to 4 s each on 4 vCPUs, summing to 66 s.", "Its runs, timed or not, include those on the perfect crystal, and any on an element, but not those behind its hull of competing phases."]}}